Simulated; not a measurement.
{"formula": "Ba8Zn2Ga", "space_group": "C2/m", "property": "a calculation that gave no result", "of": {"calculation": "a calculation of field gradients", "settings": {"element": "Ga", "spin_orbit": false}}, "method": {"name": "a calculation of field gradients, for the crystal as relaxed in r²SCAN", "program": "dft"}, "notes": ["The remaining notes are on the crystal's structure and ground state.", "r²SCAN can give a metal moments that are too large, or that the real one lacks, and can choose the wrong order."], "structure": {"cell": {"a": 21.022, "b": 5.938, "c": 8.155, "beta": 105.05}, "sites": [["Ba", "4i", 0.0904, 0, 0.4298], ["Ba", "4i", 0.1654, 0, 0.9625], ["Ba", "4i", 0.2935, 0, 0.6721], ["Ba", "4i", 0.4622, 0, 0.1917], ["Zn", "4i", 0.3079, 0, 0.2789], ["Ga", "2a", 0, 0, 0]], "relaxed_in": "r²SCAN", "starting_structure": "a calculated one from the Alexandria database"}, "ground_state": {"method": "r²SCAN", "program": "dft", "energy_above_hull_meV_per_atom": 46, "magnetic_order": "ferromagnetic"}, "notes_on_the_results": {"notes": ["The electrons settled in another state when they were calculated again."]}, "run_times": {"this_calculation": ["r²SCAN single point with electric field gradients, 2 runs (11 atoms, 392 k-points, spin-polarised): 6.5 to 7.6 min each on 16 vCPUs (AMD EPYC)."]}}